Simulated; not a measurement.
{"title": "A matched pair for the selective deposition of Ru: Ru(EtCp)₂, with butanal as the inhibitor, on Ru(0001) and on SiOCH", "precursor": "Ru(EtCp)₂ [bis(ethylcyclopentadienyl)ruthenium]", "inhibitor": "butanal", "co-reactant": "H₂ [hydrogen]", "series": ["Selective deposition: Ru(EtCp)₂ [bis(ethylcyclopentadienyl)ruthenium], after butanal, on two surfaces. The first is each member in turn, and the second is methylated amorphous SiO₂ (a model of SiOCH), with 2.8 Si–CH₃ and 1.4 OH per nm²", "Selective deposition: each precursor, after butanal, on two surfaces. The first is bare Ru(0001), and the second is methylated amorphous SiO₂ (a model of SiOCH), with 2.8 Si–CH₃ and 1.4 OH per nm²", "Selective deposition: Ru(EtCp)₂ [bis(ethylcyclopentadienyl)ruthenium], after each inhibitor, on two surfaces. The first is bare Ru(0001), and the second is methylated amorphous SiO₂ (a model of SiOCH), with 2.8 Si–CH₃ and 1.4 OH per nm²", "Selective deposition: Ru(EtCp)₂ [bis(ethylcyclopentadienyl)ruthenium], after butanal, on two surfaces. The first is bare Ru(0001), and the second is each member in turn"], "method": "Plane-wave PAW DFT, on periodic slabs. Learned potentials quenched any glass and proposed the poses and paths, and r²SCAN+rVV10 refined the lowest, so it gives the structures, bond lengths and charges. The other functionals' energies are single points on those structures, with hybrids only where the slab has a gap. A lower pose or path may exist, and only a few sorts of first reaction were searched. On a layer those were up to three sorts at what is left of the surface, and one attack on the inhibitor.", "known_errors": "Such calculations failed our test of whether they predict a measured selectivity. A kinetic rule, which we fixed beforehand, turned their energies into a call of growth on one surface, on the other, or with no selectivity. It was right for 22 of 50 published cases (44%), where always saying “no selectivity” is right for 25. Of the 25 selective cases it got 6 and had 3 backwards, and it called 9 of the other 25 selective. Where all the functionals agreed it was right for 19 of 38. On 24 further cases it got 11, as does that same guess. This tests the slabs, the energies and that rule together, and says nothing of any one energy's accuracy. The simpler comparisons of rates that are given here weren't tested themselves, and neither they nor the methods' agreement should be read as a forecast of whether or where a film grows. Each surface is one small, ideal patch, which is taken to stay as it is. A rate is that of the most reactive site that was found, however scarce, so a face with few such sites can seem as reactive as one with many. Steps, grain boundaries, dirt, later reactions, the precursor's decomposition in the gas and the growth of nuclei are left out, so a ratio of first steps' rates isn't a film's selectivity. This method's transition states missed our check against measurements: r²SCAN+rVV10 put 18 of 19, mostly of small molecules on silicon and metals, lower against the gas than experiments do, and was off by 0.38 eV on average (76% of their mean size, or 3.7 decades in a rate at 250 °C), and rev-vdW-DF2 by 0.30 eV (59%). A second check judged r²SCAN+rVV10's mean errors by pass marks that we fixed beforehand. Its measurements are mostly of small molecules, and its desorptions mostly of weakly bound ones, near 200 K. The 55 free-energy barriers to desorption from metals were 22% off, mostly too high, which passes, but is no better than guessing one value for all (rev-vdW-DF2 was 30% off, mostly too low, and misses). Without Au and Ag r²SCAN+rVV10's error is 32%, which would miss. The 31 on bare oxides and graphite were 18% off, which passes (rev-vdW-DF2 was 29% off, and misses). The 20 prefactors of desorption were 1.5 decades off, mostly too high, which only just passes, but is no better than guessing one value for all. The 16 free-energy barriers to a first reaction on metals were 26% off, mostly too low, which misses (rev-vdW-DF2 was 26% off, mostly too low, and misses). The 14 free-energy barriers to a layer's decomposition on metals were 51% off, mostly too high, which misses, and is no better than guessing one value for all (rev-vdW-DF2 was 50% off, and misses). The worst was four times too high, in a perfect layer that left its fragments no free site, and 3 more layers gave no value. The 10 chances that a precursor reacts at a collision were 4.2 decades off, too high in 8, which misses, and is no better than guessing one value for all (rev-vdW-DF2 was 4.0 decades off, too high in 8, and misses). About half of those references are our estimates from the dose that saturates a face, whereas the calculation is for its best site. The 12 chances that H₂ or CH₄ reacts at a collision with a metal were 1.6 decades off, too high in 12, which passes (rev-vdW-DF2 was 1.0 decades off, too high in 10, and passes). The 43 full layers' densities were 27% off, which misses. On metals the outcome was right for 42 of 43 molecules that react on heating, and 18 of 27 that leave whole, which misses. Another 5 of its slowest cases hadn't ended. No rate was checked for a precursor of Mo, Ru or Hf, on a native oxide, or for any precursor on a layer. The SiOCH slab may not be in its lowest form. ", "definitions": "Energies are electronic ones, in eV, with no zero-point term. A binding energy, a top and a reaction energy count from the surface and the molecule apart, and are negative where they lie lower. A reaction's top is its highest saddle, or what stands in for one, and its products may lie higher still. Its barrier is that top above the whole molecule's bound state, as it's given. No barrier was searched between that state and the gas or a path's start, so the desorption barrier is taken as the binding's size. A reaction's values are those of the site where its path was followed, and its product may lie lower at another. A table of the fastest reaction's rates takes each method's own fastest at each temperature. But on a layer each reaction's way in from the gas was followed too, and gives the top where it's the harder step. A layer's loss counts from the intact layer, with any co-reactant apart. It's that of one of the better-held molecules, so a weaker one may go sooner, and the last ones later. A method that has no value for it is given r²SCAN+rVV10's in the fates. Those and the uptakes are a freshly dosed layer's, before any co-reactant. A star marks what is bound to the surface, and ·H a molecule or ligand that has taken up a hydrogen.", "rates": {"about": "Rates are by transition-state theory, from each named method's energies on r²SCAN+rVV10's structures, with a value for each temperature. The spread is the range of the methods' logarithms. rev-vdW-DF2 and optB88-vdW are close kin, so their agreement shows little. Gases are ideal, with their translation, rigid rotation, symmetry number and spin. Calculated vibrations are r²SCAN+rVV10's harmonic ones, of the whole molecule and of the surface's light atoms that it engages. A small imaginary one counts as real, and any under 50 cm⁻¹ is raised to that. Estimated vibrations come from a rule of ours, which turns a gas's rigid motions into soft vibrations and is fitted to calculated ones, so their prefactors are only typical ones. On 919 calculated states, most of them outside that fit, it misses the free energy's thermal part by 12% on average (about 13-fold in a rate at 280 °C), and by far more with bulky ligands, so it's shifted to match a like calculated state where there is one. For a bulky precursor that is bonded or reacting on an insulator's layer, that shift instead comes from fits of ours to how tightly its structure is held, made on about 4,000 calculated states. With each face left out in turn, they miss those states' thermal part by 5% on average (about threefold in a rate at 250 °C). They're less sure in the most crowded states, and at a top that is no saddle. On a conductor's layer the same fits are used, and are less sure, since they were made on insulators. They're corrected there by half of their mean miss on the clean face, for that precursor or else for others. Every site is taken to cover 0.2 nm², to match the calculated one, to ignore its neighbours and to trap each molecule that strikes it while it's empty. Desorption follows from that by detailed balance. “At once” marks a constant over kT/h, about 10¹³ s⁻¹, where this theory fails and no spread is given. A reaction's rate is how fast an unreacted site is converted for good, if that were its only reaction. A product can fall back until its by-product leaves, or until a further step uses it up, which is assumed to take a second. Only the time that a site spends unreacted is counted, so a rate can exceed that step's. A layer's group that leaves as a molecule counts as lost only once it's in the gas. An H atom that splits off an arriving molecule on a metal is assumed not to return. The rate includes the wait for a molecule, so it can't exceed the collisions, and methods that all reach that limit may still differ on the barrier. Tunnelling, other conformers and a weakly bound molecule's free gliding are left out, so the spread isn't the whole error. These are single steps on an ideal face, and not rates of growth.", "celsius": [150, 250, 350], "pressures_Pa": {"precursor": 10, "inhibitor": 100, "co-reactant": 100}}, "surfaces": {"Ru(0001)": {"is": "bare Ru(0001)", "work_function_eV": {"r²SCAN+rVV10": 5.15}}, "SiOCH": {"is": "methylated amorphous SiO₂ (a model of SiOCH), with 2.8 Si–CH₃ and 1.4 OH per nm²", "note": "This is one patch of 1.5 nm² of one glass, whose sites differ from each other and from other patches'. It has strained small rings, and hollows about 5 Å deep. Its methyls are all on top, where a real low-k film also has them inside, and often pores.", "slab's_band_edges_from_the_vacuum_eV": {"r²SCAN+rVV10": {"highest_filled": -7.73, "lowest_empty": -1.43}, "HSE06-D3(BJ)": {"highest_filled": -8.57, "lowest_empty": -1.24}}}}, "precursor_on_the_clean_surfaces": {"Ru(0001)": {"cell": "1.01 nm², 64 atoms before the gas, 3×3 k-points and 510 eV", "doubts": ["Some of these results are doubtful; see the notes after them."], "whole_molecule": {"held_by": "3 bonds between its Ru and the face's Ru and 5 bonds between its C and the face's Ru", "shortest_distances_Å": {"its Ru to the face's Ru": 2.56, "its C to the face's Ru": 2.14}, "its_most_stretched_bond": "Ru–C, by 114%", "bader_charge_of_the_bound_molecule_e": -0.38, "binding_energy_eV": {"r²SCAN+rVV10": -3.15, "rev-vdW-DF2": -2.7, "optB88-vdW": -2.62, "spread": "0.53 eV (17%)"}, "vibrations": "calculated", "desorption": {"log10_prefactor_per_second_at_250_C": 18.1, "log10_rate_constant_per_second": {"r²SCAN+rVV10": [-20.3, -13.0, -8.0], "rev-vdW-DF2": [-15.0, -8.6, -4.3], "optB88-vdW": [-14.0, -7.9, -3.7], "spread": [6.3, 5.1, 4.3]}}}, "fastest_reaction_by_r²SCAN+rVV10_at_250_C": {"equation": "Ru(EtCp)₂ → C₁₄H₁₇Ru* + H*, by C–H scission", "doubts": ["Its top is the highest structure on the lowest way through all that DFT's search calculated, and may be no true saddle.", "Some of these results are doubtful; see the notes after them."], "sort": "scission of one of its C–H bonds", "lengths_at_its_top_Å": {"C–H, parting": 1.44}, "bader_charge_of_the_gas's_atoms_at_its_end_e": -0.59, "barrier_eV": {"r²SCAN+rVV10": 0.21, "rev-vdW-DF2": 0.18, "optB88-vdW": 0.22, "spread": "0.04 eV (19%)"}, "reaction_energy_eV": {"r²SCAN+rVV10": -3.94, "rev-vdW-DF2": -3.44, "optB88-vdW": -3.31, "spread": "0.63 eV (16%)"}, "vibrations": "calculated", "log10_prefactor_per_second_at_250_C": 13.0, "notes_on_the_results": {"doubts": ["An approximate top stands in for its transition state, so its rate is rough.", "On its path the molecule comes near its periodic image, so the values include that contact."]}}, "log10_rate_of_the_fastest_reaction_per_site_per_second": {"r²SCAN+rVV10": [4.2, 4.1, 4.1], "rev-vdW-DF2": [4.2, 4.1, 4.1], "optB88-vdW": [4.2, 4.1, 4.1], "spread": [0.0, 0.0, 0.0]}, "other_reactions": [{"equation": "Ru(EtCp)₂ → Ru(EtCp)* + EtCp*", "no_result": "DFT followed it, but its top, its product or its rate was unsound, so its values are left out. As calculated it wasn't clearly faster than those that are given, though it might be."}], "notes_on_the_results": {"doubts": ["The bound molecule comes within 2.3 Å of its periodic image, so its energy includes that contact.", "The bound molecule has a bond far longer than in the gas (Ru–C, by 114%), so it's only loosely called whole. Its binding, and the barriers that count from it, are those of a molecule that has already opened or partly come apart."]}}, "SiOCH": {"cell": "1.45 nm², 109 atoms before the gas, 1×1 k-points and 540 eV", "whole_molecule": {"held_by": "no bond or hydrogen bond, going by distances", "shortest_distances_Å": {"its C to the face's H": 2.1}, "bader_charge_of_the_bound_molecule_e": 0.03, "binding_energy_eV": {"r²SCAN+rVV10": -0.84, "rev-vdW-DF2": -0.77, "optB88-vdW": -1.1, "HSE06-D3(BJ)": -0.97, "ωB97M-V": -0.9, "spread": "0.33 eV (39%)"}, "vibrations": "calculated", "desorption": {"log10_prefactor_per_second_at_250_C": 17.3, "log10_rate_constant_per_second": {"r²SCAN+rVV10": [8.6, 10.3, 11.4], "rev-vdW-DF2": [9.3, 10.9, 11.9], "optB88-vdW": [5.5, 7.8, 9.3], "HSE06-D3(BJ)": [7.0, 9.0, 10.3], "ωB97M-V": [7.8, 9.6, 10.8], "spread": [3.8, 3.1, 2.6]}}}, "fastest_reaction_by_r²SCAN+rVV10_at_250_C": {"equation": "O–H* + Ru(EtCp)₂ → O–Ru(EtCp)* + EtCpH", "doubts": ["Some of these results are doubtful; see the notes after them."], "sort": "exchange of its EtCp with the face's O–H", "lengths_at_its_top_Å": {"O–H, parting": 1.24, "H–C, forming": 1.35, "Ru–O, forming": 2.17}, "barrier_eV": {"r²SCAN+rVV10": 2.02, "rev-vdW-DF2": 1.98, "optB88-vdW": 1.91, "HSE06-D3(BJ)": 2.21, "ωB97M-V": 2.35, "spread": "0.44 eV (22%)"}, "reaction_energy_with_the_by_product_in_the_gas_eV": {"r²SCAN+rVV10": 1.98, "rev-vdW-DF2": 1.89, "optB88-vdW": 1.57, "HSE06-D3(BJ)": 1.96, "ωB97M-V": 2.02, "spread": "0.45 eV (23%)"}, "desorption_barrier_of_the_by_product_eV": {"r²SCAN+rVV10": 1.73, "rev-vdW-DF2": 1.62, "optB88-vdW": 1.71, "HSE06-D3(BJ)": 1.57, "ωB97M-V": 1.57, "spread": "0.16 eV (9%)"}, "vibrations": "calculated", "log10_prefactor_per_second_at_250_C": 12.2, "notes_on_the_results": {"doubts": ["A stretch of its way has no located saddle, and a higher one may lie there."]}}, "log10_rate_of_the_fastest_reaction_per_site_per_second": {"r²SCAN+rVV10": [-18.6, -14.5, -11.5], "rev-vdW-DF2": [-17.8, -13.6, -10.9], "optB88-vdW": [-13.9, -10.6, -8.3], "HSE06-D3(BJ)": [-18.7, -14.3, -11.4], "ωB97M-V": [-19.5, -15.1, -12.5], "spread": [5.6, 4.5, 4.2]}}}, "inhibitor_on_the_clean_surfaces": {"Ru(0001)": {"cell": "1.01 nm², 64 atoms before the gas, 3×3 k-points and 540 eV", "whole_molecule": {"held_by": "2 bonds between its C and the face's Ru, 2 bonds between its O and the face's Ru and 1 bond between its H and the face's Ru", "shortest_distances_Å": {"its C to the face's Ru": 2.16, "its O to the face's Ru": 2.12, "its H to the face's Ru": 1.82}, "its_most_stretched_bond": "C–O, by 12%", "bader_charge_of_the_bound_molecule_e": -0.56, "binding_energy_eV": {"r²SCAN+rVV10": -1.67, "rev-vdW-DF2": -1.35, "optB88-vdW": -1.28, "spread": "0.39 eV (23%)"}, "vibrations": "calculated", "desorption": {"log10_prefactor_per_second_at_250_C": 18.3, "log10_rate_constant_per_second": {"r²SCAN+rVV10": [-1.5, 2.3, 4.8], "rev-vdW-DF2": [2.2, 5.3, 7.4], "optB88-vdW": [3.1, 6.0, 8.0], "spread": [4.6, 3.7, 3.2]}}}, "fastest_reaction_by_r²SCAN+rVV10_at_250_C": {"equation": "butanal → C₄H₇O* + H*, by C–H scission", "doubts": ["Some of these results are doubtful; see the notes after them."], "sort": "scission of one of its C–H bonds", "lengths_at_its_top_Å": {"C–H, parting": 1.49}, "bader_charge_of_the_gas's_atoms_at_its_end_e": -0.89, "barrier_eV": {"r²SCAN+rVV10": 0.11, "rev-vdW-DF2": 0.15, "optB88-vdW": 0.22, "spread": "0.11 eV (100%)"}, "top_eV": {"r²SCAN+rVV10": -1.56, "rev-vdW-DF2": -1.21, "optB88-vdW": -1.06, "spread": "0.50 eV (32%)"}, "reaction_energy_eV": {"r²SCAN+rVV10": -2.26, "rev-vdW-DF2": -1.88, "optB88-vdW": -1.74, "spread": "0.52 eV (23%)"}, "vibrations": "calculated", "log10_prefactor_per_second_at_250_C": 13.0, "notes_on_the_results": {"doubts": ["Its reaction energy is that of a lower form of the product, to which no way was calculated."]}}, "log10_rate_of_the_fastest_reaction_per_site_per_second": {"r²SCAN+rVV10": [5.5, 5.4, 5.4], "rev-vdW-DF2": [5.5, 5.4, 5.4], "optB88-vdW": [5.5, 5.4, 5.4], "spread": [0.0, 0.0, 0.0]}}, "SiOCH": {"cell": "1.45 nm², 109 atoms before the gas, 1×1 k-points and 540 eV", "whole_molecule": {"held_by": "1 hydrogen bond between its O and the face's H", "shortest_distances_Å": {"its O to the face's H": 1.72}, "bader_charge_of_the_bound_molecule_e": 0.03, "binding_energy_eV": {"r²SCAN+rVV10": -0.84, "rev-vdW-DF2": -0.8, "optB88-vdW": -1.0, "HSE06-D3(BJ)": -0.9, "ωB97M-V": -0.87, "spread": "0.20 eV (24%)"}, "vibrations": "calculated", "desorption": {"log10_prefactor_per_second_at_250_C": 17.4, "log10_rate_constant_per_second": {"r²SCAN+rVV10": [8.7, 10.3, 11.5], "rev-vdW-DF2": [9.2, 10.8, 11.8], "optB88-vdW": [6.7, 8.8, 10.1], "HSE06-D3(BJ)": [8.0, 9.8, 11.0], "ωB97M-V": [8.3, 10.1, 11.2], "spread": [2.5, 2.0, 1.7]}}}, "fastest_reaction_by_r²SCAN+rVV10_at_250_C": {"equation": "O–H* + butanal → O–(butanal·H)*", "sort": "addition of the face's O–H across its C=O bond", "lengths_at_its_top_Å": {"O–H, parting": 1.73, "H–O, forming": 1.01, "C–O, forming": 2.22}, "bader_charge_of_the_gas's_atoms_at_its_end_e": 0.02, "barrier_eV": {"r²SCAN+rVV10": 1.69, "rev-vdW-DF2": 1.59, "optB88-vdW": 1.61, "HSE06-D3(BJ)": 1.81, "ωB97M-V": 1.83, "spread": "0.24 eV (14%)"}, "top_eV": {"r²SCAN+rVV10": 0.85, "rev-vdW-DF2": 0.79, "optB88-vdW": 0.6, "HSE06-D3(BJ)": 0.91, "ωB97M-V": 0.96, "spread": "0.36 eV (42%)"}, "reaction_energy_eV": {"r²SCAN+rVV10": -0.83, "rev-vdW-DF2": -0.73, "optB88-vdW": -0.87, "HSE06-D3(BJ)": -0.9, "ωB97M-V": -0.85, "spread": "0.17 eV (20%)"}, "vibrations": "calculated", "log10_prefactor_per_second_at_250_C": 12.2}, "log10_rate_of_the_fastest_reaction_per_site_per_second": {"r²SCAN+rVV10": [-11.2, -9.1, -8.0], "rev-vdW-DF2": [-10.6, -8.6, -8.6], "optB88-vdW": [-8.3, -6.9, -7.5], "HSE06-D3(BJ)": [-12.0, -9.7, -8.2], "ωB97M-V": [-12.6, -10.2, -8.6], "spread": [4.3, 3.3, 1.1]}, "other_reactions": [{"equation": "butanal → C₄H₈O(CH₃)*, with what it took from the face in brackets", "r²SCAN+rVV10": {"top_eV": 1.81, "reaction_energy_eV": -1.7}}]}}, "inhibitor_layers": {"Ru(0001)": {"form": "a layer of C₄H₇O from butanal, held by C–Ru and O–Ru bonds (butanal → C₄H₇O* + ½ H₂)", "molecules_in_the_cell": 6, "molecules_per_nm2": 3.8, "height_Å": 4.8, "bonds_to_the_face": {"C–Ru": {"for_each_molecule": 3.0, "mean_Å": 2.32}, "O–Ru": {"for_each_molecule": 1.5, "mean_Å": 2.18}}, "share_of_the_face_hidden_from_above": 0.96, "widest_opening_from_above_Å": 0.7, "widest_opening_with_one_missing_Å": 2.8, "energy_of_adding_the_first_eV": {"r²SCAN+rVV10": -1.62, "rev-vdW-DF2": -1.35, "optB88-vdW": -1.27, "spread": "0.35 eV (22%)"}}, "SiOCH": {"no_layer": "No layer was built, since by r²SCAN+rVV10 the whole molecule leaves within a second even at 100 °C, and no reaction that was found would leave a lasting product within an hour at 1 kPa and up to 400 °C."}}, "precursor_on_a_full_layer": {"Ru(0001)": {"cell": "1.57 nm², with 172 atoms in the slab and its layer, 2×2 k-points and a cutoff of 540 eV", "not_searched": ["The clean face's reaction Ru(EtCp)₂ → Ru(EtCp)* + EtCp* wasn't searched here.", "The products of an attack at the O that anchors the inhibitor, with a ligand going to the face's Ru didn't keep their bonds as DFT relaxed them."], "whole_molecule": {"held_by": "no bond or hydrogen bond, going by distances", "shortest_distances_Å": {"its H to an inhibitor's H": 2.14}, "height_of_its_Ru_above_the_undisturbed_layer's_highest_heavy_atom_Å": 2.2, "bader_charge_of_the_bound_molecule_e": 0.02, "binding_energy_eV": {"r²SCAN+rVV10": -0.82, "rev-vdW-DF2": -0.7, "optB88-vdW": -0.97, "spread": "0.27 eV (33%)"}, "vibrations": "estimated", "desorption": {"log10_prefactor_per_second_at_250_C": 18.2, "log10_rate_constant_per_second": {"r²SCAN+rVV10": [9.8, 11.4, 12.5], "rev-vdW-DF2": [11.2, 12.6, "at once"], "optB88-vdW": [8.1, 10.0, 11.3], "spread": [3.1, 2.6, null]}}}, "fastest_reaction_by_r²SCAN+rVV10_at_250_C": {"equation": "Ru(EtCp)₂ → C₁₄H₁₇Ru* + H*, by C–H scission", "doubts": ["Some of these results are doubtful; see the notes after them."], "sort": "scission of one of its C–H bonds", "lengths_at_its_top_Å": {"C–H, parting": 1.74}, "barrier_eV": {"r²SCAN+rVV10": 1.67, "rev-vdW-DF2": 1.71, "optB88-vdW": 1.7, "spread": "0.04 eV (2%)"}, "top_eV": {"r²SCAN+rVV10": 0.85, "rev-vdW-DF2": 1.01, "optB88-vdW": 0.74, "spread": "0.27 eV (32%)"}, "reaction_energy_eV": {"r²SCAN+rVV10": 0.21, "rev-vdW-DF2": 0.43, "optB88-vdW": 0.15, "spread": "0.28 eV (133%)"}, "vibrations": "estimated", "log10_prefactor_per_second_at_250_C": 12.4, "notes_on_the_results": {"doubts": ["By r²SCAN+rVV10 at 250 °C its H could return within a second, so its rate holds only if that H is carried off.", "The search moved inhibitors by up to 2.1 Å across the face, and the energies include that. No barrier to those moves was calculated, so the layer may block more than this shows."]}}, "log10_rate_of_the_fastest_reaction_per_site_per_second": {"r²SCAN+rVV10": [-10.8, -9.1, -8.0], "rev-vdW-DF2": [-12.6, -10.6, -9.2], "optB88-vdW": [-9.4, -8.0, -7.0], "spread": [3.2, 2.6, 2.2]}}}, "precursor_on_a_layer_with_one_molecule_missing": {"Ru(0001)": {"cell": "1.57 nm², with 160 atoms in the slab and its layer, 2×2 k-points and a cutoff of 540 eV", "doubts": ["Some of these results are doubtful; see the notes after them."], "not_searched": ["The clean face's reaction Ru(EtCp)₂ → Ru(EtCp)* + EtCp* wasn't searched here.", "The products of an attack at the O that anchors the inhibitor, with a ligand going to the face's Ru didn't keep their bonds as DFT relaxed them."], "whole_molecule": {"held_by": "no bond or hydrogen bond, going by distances", "shortest_distances_Å": {"its H to an inhibitor's O": 2.21}, "height_of_its_Ru_above_the_undisturbed_layer's_highest_heavy_atom_Å": 1.0, "bader_charge_of_the_bound_molecule_e": -0.01, "binding_energy_eV": {"r²SCAN+rVV10": -0.95, "rev-vdW-DF2": -0.82, "optB88-vdW": -1.19, "spread": "0.37 eV (39%)"}, "vibrations": "estimated", "desorption": {"log10_prefactor_per_second_at_250_C": 18.2, "log10_rate_constant_per_second": {"r²SCAN+rVV10": [8.2, 10.1, 11.4], "rev-vdW-DF2": [9.8, 11.5, 12.5], "optB88-vdW": [5.4, 7.9, 9.5], "spread": [4.4, 3.6, 3.0]}}}, "fastest_reaction_by_r²SCAN+rVV10_at_250_C": {"equation": "Ru(EtCp)₂ → C₁₄H₁₇Ru* + H*, by C–H scission", "doubts": ["Some of these results are doubtful; see the notes after them."], "sort": "scission of one of its C–H bonds", "lengths_at_its_top_Å": {"C–H, parting": 1.58}, "barrier_eV": {"r²SCAN+rVV10": 0.36, "rev-vdW-DF2": 0.56, "optB88-vdW": 0.8, "spread": "0.44 eV (122%)"}, "top_eV": {"r²SCAN+rVV10": -0.59, "rev-vdW-DF2": -0.26, "optB88-vdW": -0.39, "spread": "0.33 eV (56%)"}, "reaction_energy_eV": {"r²SCAN+rVV10": -1.37, "rev-vdW-DF2": -0.95, "optB88-vdW": -1.08, "spread": "0.42 eV (31%)"}, "vibrations": "estimated", "log10_prefactor_per_second_at_250_C": 11.9, "notes_on_the_results": {"doubts": ["By r²SCAN+rVV10 at 250 °C its H could return within a second, so its rate holds only if that H is carried off.", "The search moved inhibitors by up to 2.1 Å across the face, and the energies include that. No barrier to those moves was calculated, so the layer may block more than this shows."]}}, "log10_rate_of_the_fastest_reaction_per_site_per_second": {"r²SCAN+rVV10": [4.2, 3.9, 3.2], "rev-vdW-DF2": [2.1, 1.2, 0.6], "optB88-vdW": [3.5, 2.5, 1.7], "spread": [2.1, 2.7, 2.6]}, "notes_on_the_results": {"doubts": ["The search moved inhibitors by up to 1.7 Å across the face, and the energies include that. No barrier to those moves was calculated, so the layer may block more than this shows."]}}}, "comparison": {"about": "These are calculated steps on ideal slabs, and no forecast of whether or where a film grows, even where the methods agree. A rule that we built on such steps called 22 of 50 published cases of selective deposition rightly (44%), where always saying “no selectivity” gets 25. What follows comes from the same states as the rates above. The precursor's uptake is how often an empty site gains it for at least a second. Where the bound molecule stays that long, every collision is assumed to count, less any that a calculated saddle before that state turns back. Otherwise it's the collisions times the chance of its likeliest reaction that leaves its central atom there. It has a range where a product can fall back or carry that atom off, or where the whole molecule, if it ignored its neighbours, would fill most sites but leaves within a second, as the further step that uses that state up takes a second or no time. Where r²SCAN+rVV10 has a by-product leave within that second, its calculated exit is the further step, and gives no range. By our own criterion the inhibitor stays where a lone molecule takes the layer's form within 100 s at 100 Pa, and then can't return to the gas within a second. A form that loses an H to a metal, or an acidic one to a bare metallic nitride's N or a metal's adsorbed O (whose hop to the metal is assumed), stays instead unless it's over 0.2 eV uphill in free energy, with that H adsorbed or gone as H₂ at 0.1 Pa, and always where we lack the H's energy. The layer is then taken to be complete, unless heat removes one of its molecules, or takes one over the top of a scission on a metal (other than a β hydrogen's), within a second, which may only thin it, and the precursor then has no rate. Nor has it where a form that wouldn't last crosses such a top, or loses one of two fragments other than H, sooner than it returns to the gas. Otherwise, where no form stays the surface is taken to be clean, though a few molecules may still break there, and where only another form does, whose layer wasn't calculated, the precursor has no rate. A layer is full by our own cut-off on what a further molecule gains, and a missing molecule's site is as it was before the inhibitor came. Further bonds, cross-links and reactions of a molecule's leftover ligands are left out, and only a few sorts of loss were searched. A form that has given off a by-product is assumed not to return, though on a hydroxylated oxide it might, by taking a neighbouring OH's proton.", "the_inhibitor's_fate": {"Ru(0001)": {"note": "These leave out its decomposition, which has no calculated rate.", "r²SCAN+rVV10": ["stays unless it decomposes", "stays unless it decomposes", "stays unless it decomposes"], "rev-vdW-DF2": ["stays unless it decomposes", "stays unless it decomposes", "stays unless it decomposes"], "optB88-vdW": ["stays unless it decomposes", "stays unless it decomposes", "stays unless it decomposes"]}, "SiOCH": {"r²SCAN+rVV10": ["reacts too slowly to stay", "reacts too slowly to stay", "reacts too slowly to stay"], "rev-vdW-DF2": ["reacts too slowly to stay", "reacts too slowly to stay", "reacts too slowly to stay"], "optB88-vdW": ["reacts too slowly to stay", "reacts too slowly to stay", "reacts too slowly to stay"], "HSE06-D3(BJ)": ["reacts too slowly to stay", "reacts too slowly to stay", "reacts too slowly to stay"], "ωB97M-V": ["reacts too slowly to stay", "reacts too slowly to stay", "reacts too slowly to stay"]}}, "log10_of_the_precursor's_uptake_on_Ru(0001)_over_that_on_SiOCH": {"without the inhibitor": {"r²SCAN+rVV10": ["18.8 to 22.8", 18.6, 15.6], "rev-vdW-DF2": ["19.1 to 22.0", 17.8, 15.0], "optB88-vdW": ["14.4 to 18.1", 14.7, 12.4], "spread": [4.7, 3.9, 3.2]}}, "at_250_C": {"the inhibitor": "By r²SCAN+rVV10, on Ru(0001) the inhibitor stays unless it decomposes, and on SiOCH it reacts too slowly to stay. On Ru(0001) no rate is given for the layer's loss by heat or H₂. The film's own surface is like Ru(0001), so in this model further doses of the inhibitor would fare on the film as they do there.", "without the inhibitor": "By r²SCAN+rVV10, on Ru(0001) the precursor binds by 3.2 eV and stays, and is assumed to be taken up at every collision, which is an upper limit, as any barrier on its way in is left out. On Ru(0001) its bound state already has a bond far longer than in the gas, and so is partly reacted. On SiOCH the precursor is taken up by reacting (O–H* + Ru(EtCp)₂ → O–Ru(EtCp)* + EtCpH), at under 10^-10 s⁻¹. On SiOCH part of that reaction's way has no calculated top, so the rate may be too high. Its calculated uptake is at least tenfold faster on Ru(0001) by all 3 methods."}}, "run_times": {"about": "Measured hours of all the calculations that this pair draws on, most of which other records share. A card is a GPU.", "programs": ["dft", "dft", "PET-MAD-S 1.6.0", "simple-dftd3 1.7"], "r²SCAN+rVV10": {"core_hours": 2139.15, "card_hours": 0.3}, "rev-vdW-DF2": {"core_hours": 254.96}, "optB88-vdW": {"core_hours": 192.87}, "HSE06-D3(BJ)": {"core_hours": 0.17, "card_hours": 0.06}, "ωB97M-V": {"core_hours": 0.41, "card_hours": 0.14}, "searches, and other runs": {"core_hours": 542.78, "card_hours": 0.23}}}